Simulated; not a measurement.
{"formula": "Pd4Cu3Sb", "space_group": "Pmma", "property": "relaxed structure and formation energy", "method": {"name": "r²SCAN", "program": "dft", "known_error": "On alloys and other crystals with few anions or none in our tests, it missed measured formation enthalpies by 0.05 eV per atom and volumes by 1.5% on average. Its competing phases and elements may have used any of our builds. Put on one zero, their energies agreed within 0.13 meV per atom in nine of ten, but about one magnetic run in fifty ended in another state."}, "notes": ["A learned potential took the relaxation's first steps, and DFT finished it. No distortion of lower symmetry was looked for, except any that an order of spins or orbitals brings, so the crystal may be unstable against one.", "The values with spin–orbit coupling rest on a further run, with no atom moved. All the others leave it out.", "The hull is built from a list of measured and predicted phases of these elements, in the same method. Most of those were relaxed by a learned potential and then loosely by DFT, which in a few left the potential's cell as it was.", "In our tests the cohesive energies of 22 transition metals missed by 0.4 eV per atom on average, and a compound carries its elements' errors in proportion.", "The states at the Fermi level are averaged over about 0.1 eV.", "A label such as Pd1 counts that element's sites, in the structure's order.", "The formation energy is relative to fcc Pd (ferromagnetic in r²SCAN, unlike the real metal; the moments lower that metal by about 10 meV per Pd atom), fcc Cu and rhombohedral Sb.", "Our list of phases has no other structure of this formula, so none was compared."], "values": {"formation_energy_eV_per_atom": -0.243, "energy_above_hull_meV_per_atom": 23, "cohesive_energy_eV_per_atom": 4.07, "band_gap_eV": 0.0, "states_at_fermi_level_per_eV_per_atom": 0.32, "unenhanced_sommerfeld_coefficient_mJ_per_K2_per_mol_of_atoms": 0.76, "density_g_per_cm3": 10.67, "volume_Å3_per_atom": 14.36, "magnetic_order": "none", "formation_energy_with_spin_orbit_eV_per_atom": -0.239, "band_gap_with_spin_orbit_eV": 0.0, "states_at_fermi_level_with_spin_orbit_per_eV_per_atom": 0.33, "dimensions_of_bonding": 3, "is_polar": false, "nearest_neighbours_Å": {"Pd–Cu": 2.65, "Pd–Sb": 2.69}, "neighbours": {"Pd1": "6 Cu (4 at 2.66 and 2 at 2.69 Å), 2 Sb at 2.70 Å and 4 Pd (1 at 2.76, 2 at 2.89 and 1 at 2.90 Å) [cuboctahedron]", "Pd2": "6 Cu at 2.65 to 2.72 Å, 2 Sb at 2.69 Å and 4 Pd (1 at 2.78, 1 at 2.88 and 2 at 2.89 Å) [anticuboctahedron]", "Cu1": "8 Pd (4 at 2.66 and 4 at 2.67 Å), 2 Sb at 2.83 Å and 2 Cu at 2.88 Å [cuboctahedron]", "Cu2": "8 Pd (2 at 2.65, 4 at 2.66 and 2 at 2.68 Å) and 4 Cu (2 at 2.83 and 2 at 2.88 Å) [anticuboctahedron]", "Cu3": "8 Pd (2 at 2.66, 4 at 2.69 and 2 at 2.72 Å), 2 Cu at 2.83 Å and 2 Sb at 2.91 Å [anticuboctahedron]", "Sb": "8 Pd (4 at 2.69 and 4 at 2.70 Å) and 4 Cu (2 at 2.83 and 2 at 2.91 Å) [cuboctahedron]"}, "lowest_mixture_of_other_formulas": [{"formula": "Pd8Sb3", "space_group": "R-3c", "share_of_atoms": 0.367, "formation_energy_eV_per_atom": -0.45, "structure_is_from": "the Materials Project"}, {"formula": "PdCu3", "space_group": "P4/mmm", "share_of_atoms": 0.333, "formation_energy_eV_per_atom": -0.102, "structure_is_from": "the Materials Project"}, {"formula": "Pd6Cu5Sb", "space_group": "Cmmm", "share_of_atoms": 0.3, "formation_energy_eV_per_atom": -0.225, "structure_is_from": "OQMD"}], "energy_above_that_mixture_meV_per_atom": 23}, "structure": {"cell": {"a": 8.936, "b": 5.654, "c": 4.546}, "sites": [["Pd", "4g", 0, 0.2438, 0], ["Pd", "4k", 0.25, 0.2458, 0.4037], ["Cu", "2c", 0, 0, 0.5], ["Cu", "2e", 0.25, 0, 0.9008], ["Cu", "2f", 0.25, 0.5, 0.9117], ["Sb", "2d", 0, 0.5, 0.5]], "relaxed_in": "r²SCAN", "before_relaxation": {"source": "a calculated one from the Alexandria database", "space_group": "Pmma", "cell": {"a": 9.024, "b": 5.72, "c": 4.598}, "sites": [["Pd", "4g", 0, 0.2446, 0], ["Pd", "4k", 0.25, 0.2461, 0.4018], ["Cu", "2c", 0, 0, 0.5], ["Cu", "2e", 0.25, 0, 0.8975], ["Cu", "2f", 0.25, 0.5, 0.9109], ["Sb", "2d", 0, 0.5, 0.5]]}}, "notes_on_the_results": {"notes": ["The relaxed crystal is itself among the listed phases, one from Alexandria.", "No lower state came from starting with parallel spins."]}, "run_times": {"relaxation_and_ground_state": ["The learned potential PET-MAD, first guess at the structure, which DFT may not use (16 atoms): 14 s on 4 vCPUs (AMD EPYC).", "r²SCAN single point, 5 runs (16 atoms): from 27 s (144 k-points, light settings) to 2.0 min (144 k-points, spin-polarised, light settings) on 4 vCPUs, summing to 5.3 min.", "r²SCAN relaxation (16 atoms, 180 k-points, 5 steps): 1.7 min on 4 vCPUs (Intel Xeon Platinum 8488C).", "r²SCAN single point with band energies (16 atoms, 180 k-points, bands at 195 k-points): 42 s on 4 vCPUs (AMD EPYC 9R45).", "r²SCAN single point with density of states (16 atoms, 108 k-points, 864-point k-mesh for the density of states): 31 s on 4 vCPUs (AMD EPYC 9R45).", "r²SCAN+SOC single point with density of states (16 atoms, 108 k-points, 864-point k-mesh for the density of states): 60 s on 16 vCPUs (AMD EPYC).", "Together these used 50 vCPU-minutes."]}}